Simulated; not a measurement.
{"formula": "Cu", "space_group": "Fm-3m", "property": "relaxed structure and ground state", "method": {"name": "PBE0", "program": "dft", "in_general": "The crystal is relaxed with density functional theory in a plane-wave PAW code, using PBE0, a hybrid functional with a quarter of exact exchange, with spin. DFT starts from a learned potential's guess (PET-MAD or PET-OMat) where that lies near the starting structure, and from the starting structure too where the guess goes far. A few collinear magnetic orders are tried wherever a moment survives, and the relaxation keeps the starting symmetry unless such an order lowers it. All this is at 0 K, for perfectly ordered crystals, without zero-point energy, spin–orbit coupling, a Hubbard U or long-range dispersion forces. Here r²SCAN relaxes each crystal first and searches its magnetic orders. PBE0 then relaxes it again on a coarser k-mesh, and its energy is corrected to the usual mesh by the change that r²SCAN shows between the two. In HSE06, where we tested it, that leaves an error of about 2 meV per atom in an insulator, and up to 20 in a metal. Where both functionals give a crystal no moments and a gap of over 0.15 eV, and r²SCAN shows that the coarser mesh displaces its structure, that is corrected in the same way."}, "notes": ["PBE0 began from r²SCAN's result, and ran on a coarser k-mesh. Its energy is corrected to the usual mesh by the change that r²SCAN shows between the two, which in a metal leaves it uncertain by 5 to 20 meV per atom."], "values": {"volume_Å3_per_atom": 11.96, "density_g_per_cm3": 8.83, "formation_energy_eV_per_atom": 0.0, "band_gap_eV": 0.0, "magnetic_order": "none"}, "structure": {"cell": {"a": 3.63}, "sites": [["Cu", "4a", 0, 0, 0]], "relaxed_in": "PBE0", "starting_structure": "a measured one from the Crystallography Open Database", "before_relaxation": {"space_group": "Fm-3m", "cell": {"a": 3.613}, "sites": [["Cu", "4a", 0, 0, 0]]}}, "measured": ["Measured at 293 K: a = 3.613 Å (Suh et al., Journal of Materials Science, 1988; COD 9013014). The relaxed volume is 1.4% larger."], "notes_on_the_results": {"notes": ["Relaxed Cu: space group Fm-3m, 1 atom in the primitive cell, 11.96 Å³ per atom, 8.83 g/cm³", "Neighbours: Cu has 12 Cu at 2.57 Å [cuboctahedron].", "Formation energy: 0.000 eV per atom, from fcc Cu (space group Fm-3m).", "Magnetism: no moments. No lower state with moments came from a search in r²SCAN.", "r²SCAN had relaxed the crystal to 11.44 Å³ per atom.", "Band gap (PBE0): none, so it is a metal."]}, "run_times": {"this_calculation": ["r²SCAN single point, 5 runs (1 atom): from 1 s (9×9×9 k-mesh, spin-polarised) to 3 s (17×17×17 k-mesh, spin-polarised, light settings) on 4 vCPUs, summing to 9 s.", "r²SCAN relaxation, 2 runs (1 atom): 4 s (20×20×20 k-mesh, 4 steps) and 4 s (26×26×26 k-mesh, 2 steps) on 4 vCPUs (Intel Xeon).", "PBE0 relaxation (1 atom, 16×16×16 k-mesh, 5 steps): 3.5 min on 16 vCPUs (AMD EPYC).", "Together these used 58 vCPU-minutes."]}}